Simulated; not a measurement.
{"formula": "YbOs2Al10", "space_group": "Cmcm", "property": "optical response and colour of a metal", "method": {"name": "r²SCAN", "program": "dft", "known_error": "In our tests on 21 metals, its reflectance near 633 nm missed the measured one by 4 percentage points in the median, but by 19 to 28 in copper, TiN and AuAl₂, and in an earlier test by 38 in VN."}, "notes": ["The spectrum is that of independent particles, without local fields or spin–orbit coupling. The free electrons' damping isn't calculated, but taken as 0.1 eV. The transitions between bands are smeared by 0.1 eV, and their lifetimes, which would smooth peaks and dips, are left out.", "A reflectance is a flat surface's at normal incidence, and the colour is that of its mirror reflection in daylight. They and ε are means over polarisations. The film is free-standing and has that mean ε, and the sunlight is AM1.5G. The sphere is far smaller than the wavelength, and a value for a range is a mean over photon energy. The dip is the lowest clear local minimum from 390 to 750 nm, and its place is only rough.", "Correlation, which makes the electrons of a narrow f band heavier, is left out, so the real plasma energies are probably lower. r²SCAN misplaces the f levels of Yb, so the transitions from or to them are unreliable.", "The lowest plasmon is taken as the first energy at which ε₁ rises through zero with an ε₂ under 2, or under 5 if that zero is sharp. The strongest peak of energy loss can lie far higher. Over 8 eV ε₁ often grazes zero, so the plasmon can be many eV wide, and another zero could have counted. Its energy hasn't been tested against measurement.", "The remaining notes are on the crystal's structure and ground state.", "r²SCAN binds trivalent Yb too weakly, by about 0.6 eV for each Yb atom beyond its usual error, and divalent YbCl₂ by 0.4, in our tests against measurement. It also puts Yb's filled 4f levels too high, which narrows the gap of a compound of divalent Yb or closes it."], "caution": "The crystal's structure or ground state is in some doubt; see the notes after the results.", "structure": {"cell": {"a": 9.055, "b": 10.203, "c": 9.074}, "sites": [["Yb", "4c", 0, 0.1247, 0.25], ["Os", "8d", 0.25, 0.25, 0], ["Al", "8e", 0.2236, 0, 0], ["Al", "8f", 0, 0.1565, 0.5999], ["Al", "8f", 0, 0.3763, 0.0473], ["Al", "8g", 0.1518, 0.6303, 0.25], ["Al", "8g", 0.2234, 0.3644, 0.25]], "relaxed_in": "r²SCAN", "starting_structure": "a measured one from the Crystallography Open Database"}, "values": {"unscreened_plasma_energy_of_free_electrons_eV": 2.05, "least_unscreened_plasma_energy_over_polarisations_eV": 1.79, "polarisation_of_plasmon_and_onset": "along c", "lowest_plasmon_eV": 17.85, "interband_onset_eV": null, "reflectance_percent": {"450 nm": 58, "550 nm": 55, "633 nm": 52, "650 nm": 52}, "permittivity_at_633_nm": {"ε1": 14, "ε2": 26}, "dip_in_reflectance": {"wavelength_nm": 740, "reflectance_percent": 51}, "interband_ε2": {"0.5 eV": 51, "0.75 eV": 30, "1 eV": 26, "1.25 eV": 27, "1.5 eV": 23, "2 eV": 26, "3 eV": 21, "5 eV": 11}, "colour_CIELAB": {"L*": 79, "a*": -1, "b*": -2, "C*": 3}, "sunlight_absorbed_by_an_opaque_piece_percent": 45, "daylight_through_a_10_nm_film_percent": 15, "width_of_hyperbolic_range_eV": 0.0, "absorption_of_a_small_sphere_in_water_um2_per_um3": {"400 to 700 nm": 9.0, "700 to 1350 nm": 4.0}, "mean_interband_ε2_from_800_to_2500_nm": 29}, "ground_state": {"method": "r²SCAN", "program": "dft", "energy_above_hull_meV_per_atom": 0, "magnetic_order": "none"}, "notes_on_the_results": {"notes": ["The free electrons' plasma energy is 2.05 eV (1.8 along a, 2.1 along b and 2.2 along c). The plasmon is given for light polarised along c, where the crystal conducts best. That polarisation's ε₁ first rises through zero at 0.60 eV, but with an ε₂ of 35 that is too damped to count as a plasmon. The lowest zero that is sharp, or has little loss, is the plasmon at 17.85 eV.", "Up to 8 eV, the mean ε₂ of the transitions between bands has a local peak of 28 at 2.3 eV. For light polarised along c, the ε₂ of the transitions between bands is already over 1 at 0.3 eV, the lowest energy that is looked at, so no onset is given. A clear window, in which it stays under 1 just above the plasmon, is looked for only where the plasmon lies under 5 eV.", "At 633 nm, by axis, ε is 16 + 29i along a, 12 + 17i along b and 14 + 31i along c. Depending on the polarisation, it reflects 55% along a, 46% along b and 56% along c, a contrast of 10 points.", "The absorption of a small sphere of it in water has no strong, clear peak between 0.5 and 5 eV, but rises to 49 μm² per μm³ by 5 eV. The sphere's plasmon needs ε₁ near −3.5 and a small ε₂.", "From 2.65 eV to 3.47 eV, ε₁ is negative for one polarisation and positive for another, and that is the widest of several such stretches. But to count as hyperbolic it has to be larger in size than ε₂ in both, and no such range is 0.05 eV wide. Within that stretch it comes nearest at 3.08 eV, where ε is −4.9 + 21i along a, 3.9 + 20i along b and −4.9 + 20i along c.", "The remaining notes are on the crystal's structure and ground state.", "Spin–orbit coupling takes the ground state's density of states at the Fermi level from 0.44 to 0.63 per eV per atom. So large a change may come from a sharp peak, and is then unreliable."]}, "run_times": {"this_property": ["r²SCAN single point with independent-particle optics (26 atoms, 150 k-points, 155 empty bands): 30 min on 16 vCPUs (AMD EPYC)."]}}